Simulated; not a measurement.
{"formula": "MgFeAlO4", "space_group": "P4_122", "property": "refractive index and optical absorption", "method": {"name": "r²SCAN+U by independent particles, moved to HSE06's gap, without excitons, local fields, phonons or spin–orbit coupling", "program": "dft", "known_error": "We have no test on magnets, and in our tests on 54 other crystals with direct gaps over 1.2 eV, it missed the refractive index measured below the gap by 3% on average."}, "notes": ["In a magnet one shift for all transitions is crude, and those within an ion's own shell, which colour many such crystals, are missing.", "The onsets share the error of HSE06's gap. In our tests on 44 magnetic insulators of 3d metals, HSE06 missed the measured gap, mostly an edge of absorption, by 0.7 eV on average, and was usually too wide.", "The remaining notes are on the crystal's structure and ground state.", "In our tests on oxides, the gap in r²SCAN with a U missed measured ones by 0.5 eV on average, and was about as often too wide as too narrow.", "r²SCAN+U can choose the wrong magnetic order, or give one to a crystal that really has none."], "caution": "The crystal's structure or ground state is in some doubt; see the notes after the results.", "values": {"refractive_index_at_long_wavelengths": 1.89, "electronic_permittivity": 3.57, "refractive_index_at_589_nm": 1.94, "refractive_index_at_589_nm_by_polarisation": {"across c": 1.94, "along c": 1.93}, "birefringence_at_long_wavelengths": 0.013, "birefringence_at_589_nm": 0.015, "abbe_number": 25, "onset_of_direct_absorption_at_1_per_μm_eV": 3.7, "onset_above_band_gap_eV": 0.31, "onset_of_direct_absorption_at_10_per_μm_eV": 4.43, "direct_absorption_at_589_nm_per_μm": 0, "efficiency_of_an_ideal_solar_cell_0.5_μm_thick_by_direct_absorption_percent": 0.7}, "structure": {"cell": {"a": 5.821, "c": 8.227}, "sites": [["Mg", "4a", 0, 0.2443, 0], ["Fe", "4b", 0.5, 0.2411, 0], ["Al", "4c", 0.2516, 0.2516, 0.375], ["O", "8d", 0.0018, 0.2546, 0.7489], ["O", "8d", 0.2541, 0.4955, 0.9965]], "relaxed_in": "r²SCAN+U (U = 2.5 eV on Fe)", "starting_structure": "a calculated one from the Open Quantum Materials Database"}, "ground_state": {"method": "r²SCAN+U", "program": "dft", "energy_above_hull_meV_per_atom": 48, "magnetic_order": "antiferromagnetic"}, "notes_on_the_results": {"notes": ["Every transition is moved up by 1.00 eV, which makes the least direct gap 3.45 eV, as in HSE06. The band gap in HSE06 is 3.39 eV, and without phonons nothing is absorbed between the two.", "The transition across r²SCAN+U's least direct gap is forbidden or nearly so: its Kane energy 2|p|²/m is under 0.01 eV. The first transition at that point whose mean Kane energy is 1 eV or more lies 2.12 eV higher.", "Some polarisation reaches 1 per μm at 3.69 eV, and at 3.82 eV all of them do, a spread of 0.13 eV. By axis, it is first reached at 3.69 eV across c and 3.82 eV along c. In between, the strongest absorption falls back to 1.7 per μm, at 3.82 eV.", "Up to 10 eV, the mean ε₂, smoothed by 0.1 eV, has peaks of 2.5 at 5.0 eV, 3.8 at 6.0 eV and 2.4 at 7.8 eV.", "The remaining notes are on the crystal's structure and ground state.", "Another structure of this formula, one from the Materials Project in space group Imma, lies 17 meV per atom below the crystal."]}, "run_times": {"this_property": ["HSE06 single point with band energies (56 atoms, 3×3×3 k-mesh, bands at 7 k-points, spin-polarised): 3.5 min on 32 vCPUs (Intel Xeon).", "r²SCAN+U single point with independent-particle optics (56 atoms, 96 k-points, 48-point k-mesh for the optics, 387 bands, k·p interpolation between the k-points, spin-polarised): 1.9 min on 16 vCPUs (AMD EPYC).", "r²SCAN+U single point with independent-particle optics (56 atoms, 96 k-points, 1 k-point for the optics, 113 empty bands, spin-polarised): 3.3 min on 16 vCPUs (Intel Xeon).", "Together these used 3.2 vCPU-hours."]}}